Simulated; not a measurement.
{"formula": "SrCaTi2O6", "space_group": "Cmcm", "property": "spin–orbit splittings at the band edges", "method": {"name": "r²SCAN with spin–orbit coupling", "program": "dft", "known_error": "In our tests on 11 semiconductors with no atom heavier than tellurium, r²SCAN's split-off energies were typically 5% under the measured ones (in Carrier and Wei, arXiv:cond-mat/0403409), while its gaps are usually too narrow, and its spin splittings have had only one test against measurement (Sakano et al., arXiv:1205.3005)."}, "notes": ["The bands, and so the gap, were made self-consistent with spin–orbit coupling, with no atom moved.", "The crystal has an inversion, which with time reversal keeps every level twofold, so no band's spins are split.", "Coordinates of k are in the reciprocal axes of the conventional cell.", "The remaining notes are on the crystal's structure and ground state.", "The gap in r²SCAN is typically 20 to 30% too narrow, by our tests."], "values": {"r²SCAN_gap_without_the_coupling_eV": 2.49, "r²SCAN_gap_with_the_coupling_eV": 2.48, "valence_top_at": "near k = (0.33, 0, 0)", "conduction_bottom_at": "Γ", "valence_spin_splitting_meV": 0, "valence_spin_splitting_coefficient_α_eV_Å": 0, "conduction_spin_splitting_meV": 0, "conduction_spin_splitting_coefficient_α_eV_Å": 0}, "structure": {"cell": {"a": 7.717, "b": 7.737, "c": 7.742}, "sites": [["Sr", "4c", 0, 0.0093, 0.25], ["Ca", "4c", 0, 0.5115, 0.25], ["Ti", "8d", 0.25, 0.25, 0], ["O", "8e", 0.2229, 0, 0], ["O", "8f", 0, 0.2815, 0.0389], ["O", "8g", 0.2105, 0.7424, 0.25]], "relaxed_in": "r²SCAN", "starting_structure": "a calculated one from the Materials Project"}, "ground_state": {"method": "r²SCAN", "program": "dft", "energy_above_hull_meV_per_atom": 15, "magnetic_order": "none"}, "notes_on_the_results": {"notes": ["Without the coupling, neither edge is a threefold level that lies clear of the other bands, so no split-off energy is given."]}, "run_times": {"this_property": ["r²SCAN+SOC single point with band energies (20 atoms, 36 k-points, with a search for the band edges over many further k-points): 15 s on 16 vCPUs (AMD EPYC)."]}}